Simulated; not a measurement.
{"formula": "Sr3PdIn", "space_group": "C2/m", "property": "magnetic ground state among collinear orders", "method": {"name": "r²SCAN", "program": "dft", "known_error": "On metals with no moment on V to Ni or in an f shell in our tests, it told rightly whether a magnet has a net moment or is an antiferromagnet in 4 of 7, gave moments to 7 of 18 that have no magnetic order, and made weak magnets' moments several times too large. Its competing phases and elements may have used any of our builds. Put on one zero, their energies agreed within 0.13 meV per atom in nine of ten, but about one magnetic run in fifty ended in another state."}, "notes": ["The moments are spins alone, and a site's is that within a sphere whose radius is about 0.4 of its atom's shortest bond."], "caution": "Some of these results are doubtful; see the notes after them.", "structure": {"cell": {"a": 16.983, "b": 4.548, "c": 11.129, "beta": 123.26}, "sites": [["Sr", "4i", 0.0934, 0, 0.4488], ["Sr", "4i", 0.3303, 0, 0.1855], ["Sr", "4i", 0.364, 0, 0.7907], ["Pd", "4i", 0.2679, 0, 0.4334], ["In", "4i", 0.066, 0, 0.9276]], "relaxed_in": "r²SCAN", "starting_structure": "a calculated one from the Alexandria database"}, "values": {"magnetic_order": "antiferromagnetic", "kind_of_order_is_decided_in_this_method": true, "net_moment_μB_per_formula_unit": 0.0, "site_moments_μB": {"In": [0.09, -0.09]}, "list_of_orders": [{"order": "the ground state's order", "energy_meV_per_magnetic_atom": -14.8}, {"order": "no moments", "energy_meV_per_magnetic_atom": 0}]}, "ground_state": {"method": "r²SCAN", "program": "dft", "energy_above_hull_meV_per_atom": 79}, "notes_on_the_results": {"notes": ["By their coarse meshes of k-points, the list's energies can be several meV off.", "Spins are parallel out to 3.40 Å, and opposed in all of the In–In pairs at 4.55 Å and in all at 5.68 Å. The spins form alternating (111) layers, 3.7 Å apart. Only some starts reach its moments, and DFT often gives such a metal moments that the real one lacks, so this one's may not be real.", "This is the lowest state found from seven collinear starts. The list's distances and energies, per In, are from rougher runs with fewer k-points, on the structure relaxed from parallel spins. With the two compared states relaxed and with the full k-points, this state lies 20 meV per In below the state without moments."]}}